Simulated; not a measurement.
{"material": "amorphous Zn₈₀Al₁₁In₉ oxide", "family": "amorphous oxide semiconductors", "design": {"base": "Zn", "second": "In", "second_percent": 9, "third": "Al", "third_percent": 11, "fourth": null, "fourth_percent": 0}, "nominal_atomic_percent": {"Al": 5.24, "In": 4.29, "O": 52.38, "Zn": 38.1}, "method": "One cell of this glass, which learned potentials quenched from the melt and DFT then relaxed. One cell's values scatter about the glass's. Springs kept the hot anions from pairing. So fast a quench leaves more disorder than a real glass has, and the composition may really crystallise or unmix. VASP then calculated the cells in r²SCAN+rVV10 at one k-point, without spin. A cell counts as relaxed if no force is over 0.15 eV/Å. A learned potential proposes how the ions follow a strain or a field, and directions in which it slides are pinned. That can leave one cell's modulus a fifth too high. The moduli are Voigt's averages, an upper bound. Neighbours are counted within 1.32 times the cation's usual distance to its three nearest anions, and their means are over the cations. The mean bond length averages each kind of bond's median. The formation energy is from the elements' crystals and molecules, whose runs had their own cutoff and k-meshes, with no correction. The electrons' responses are plain r²SCAN's. ε∞ is from our DFT code, by perturbation theory on a 3×3×3 mesh, with the cells as VASP had relaxed them. The ions' part of κ is VASP's, with Born charges from a finite field at one k-point. The spectrum is VASP's, of independent electrons on a 3×3×3 mesh, with the empty bands raised by HSE06's shift. Tauc's line is fitted where α is 30,000 to 200,000 per cm, and no gap is given where it ends well below the cells' lowest transitions. The index is at 633 nm, from our DFT code's ε∞, with that spectrum's dispersion.", "check_against_measurements": {"summary": "Against measurements on dense films and bulk glasses of oxides and oxynitrides, this method's mean error, and its root-mean-square error in a change, were: density 1% low and 5% (45 cases); Young's modulus 18% low and 21% (29 cases); index 1% high and 3% (34 cases); dielectric constant κ 3% low and 37% (76 cases); Tauc gap 13% low and 23% (31 cases, and 1 with no value). Over amorphous materials of all sorts, they were 1% high and 2% for 50 bond lengths, and 1% high and 13% for 53 coordination numbers. No formation energy or thermal conductivity was compared. Those cases had ε∞ from VASP's finite field at one k-point, so the index and κ with our DFT code's ε∞ haven't been compared with measurements.", "properties": {"density": {"bar": "met", "least_change_taken_as_resolved": "12%"}, "Young's modulus": {"bar": "missed, with an error in a change of 21% (23% among films), against a bar of 11% and 64% for predicting no change", "least_change_taken_as_resolved": "26%"}, "refractive index": {"bar": "missed, with an error in a change of 4.1% among films, against a bar of 3.5% and 19% for predicting no change", "least_change_taken_as_resolved": "7%"}, "dielectric constant κ": {"bar": "missed, with an error in a change of 37% (45% among films), against a bar of 15% and 90% for predicting no change", "least_change_taken_as_resolved": "57%"}, "mean bond length": {"bar": "missed, with an error in a change of 2.7% among films, against a bar of 2% and 22% for predicting no change", "least_change_taken_as_resolved": "4%"}, "mean coordination number": {"bar": "missed, with an error in a change of 13% (15% among films), against a bar of 10% and 69% for predicting no change", "least_change_taken_as_resolved": "17%"}}}, "atoms_in_the_cell": {"Al": 6, "In": 4, "O": 54, "Zn": 39}, "density_g_per_cm3": 5.388, "youngs_modulus_gpa": 99.369, "mean_coordination": 4.306, "mean_bond_length_angstrom": 1.978, "formation_energy_ev_per_atom": -1.796, "static_dielectric_constant": 11.878, "refractive_index": 2.056, "bulk_modulus_gpa": 102.843, "shear_modulus_gpa": 37.107, "electronic_dielectric_constant": 4.015, "hse06_gap_between_levels_at_gamma_ev": 2.691, "failures": [], "structure_from_the_learned_potential": {"cubic_cell_side_angstrom": 10.818, "positions_angstrom": {"Al": [[8.068, 8.516, 2.179], [0.575, 5.42, 2.918], [0.705, 5.963, 10.427], [6.138, 5.165, 1.396], [6.444, 3.599, 4.322], [4.927, 1.992, 8.188]], "In": [[4.704, 7.946, 1.17], [7.112, 2.412, 0.117], [0.958, 7.83, 5.538], [0.62, 8.268, 1.738]], "O": [[5.231, 1.254, 9.785], [7.914, 3.082, 9.132], [0.243, 8.458, 7.538], [3.625, 5.647, 4.861], [8.982, 0.579, 6.857], [0.957, 7.083, 3.411], [9.892, 4.645, 3.507], [1.983, 4.806, 10.102], [9.222, 3.764, 6.478], [8.404, 7.12, 3.221], [6.88, 5.793, 8.251], [7.51, 6.043, 0.747], [1.222, 7.633, 10.65], [9.534, 8.99, 1.364], [5.169, 7.007, 10.154], [4.312, 9.917, 0.603], [4.788, 3.058, 4.222], [5.861, 8.772, 7.653], [3.078, 9.325, 8.678], [1.998, 1.103, 4.308], [2.74, 8.94, 5.415], [0.255, 10.411, 10.045], [9.684, 1.372, 3.734], [3.673, 2.72, 1.798], [7.698, 9.636, 3.59], [3.939, 1.108, 6.979], [10.487, 9.408, 4.921], [1.816, 3.579, 6.844], [1.84, 4.306, 3.393], [7.268, 2.088, 4.583], [10.274, 5.63, 9.154], [6.368, 2.176, 7.2], [4.147, 8.655, 3.068], [4.25, 3.498, 8.785], [5.878, 7.571, 5.076], [3.915, 6.076, 7.792], [4.911, 0.209, 4.146], [6.585, 4.809, 5.612], [5.684, 3.976, 0.197], [2.365, 1.411, 10.195], [1.418, 10.105, 2.338], [6.729, 8.724, 1.11], [6.879, 4.578, 2.928], [6.628, 1.174, 1.745], [0.017, 2.836, 9.171], [4.756, 5.991, 2.092], [0.481, 5.871, 6.004], [0.687, 2.22, 1.484], [8.811, 3.432, 0.959], [0.052, 5.661, 1.236], [1.247, 0.404, 7.133], [8.7, 7.065, 6.187], [7.757, 0.129, 9.906], [8.489, 8.28, 9.198]], "Zn": [[4.354, 7.853, 8.559], [8.815, 8.429, 4.783], [0.004, 4.023, 7.588], [4.918, 1.604, 2.748], [3.859, 7.481, 4.535], [0.31, 0.101, 3.834], [2.975, 10.149, 6.926], [9.488, 5.364, 5.336], [3.628, 10.75, 9.892], [4.91, 5.504, 6.289], [7.22, 7.012, 9.959], [10.427, 10.199, 6.802], [3.048, 10.208, 3.709], [5.803, 9.312, 4.078], [9.643, 7.158, 8.011], [7.054, 9.627, 8.717], [3.845, 4.545, 3.113], [6.85, 7.292, 6.886], [1.97, 4.803, 5.356], [6.84, 6.277, 4.047], [9.298, 9.687, 10.365], [5.419, 1.443, 5.564], [9.416, 3.98, 9.981], [2.71, 4.599, 8.304], [6.157, 10.509, 0.493], [4.017, 2.743, 10.715], [9.886, 2.794, 2.44], [8.86, 5.371, 1.915], [5.273, 5.169, 9.288], [1.287, 3.12, 10.697], [1.221, 0.43, 0.768], [7.843, 0.742, 3.27], [8.002, 1.377, 8.229], [2.061, 2.398, 2.869], [7.434, 4.08, 7.404], [9.002, 2.02, 5.551], [1.235, 8.895, 9.169], [0.795, 1.108, 8.849], [2.203, 1.812, 6.127]]}}, "structure_relaxed_by_dft": {"cubic_cell_side_angstrom": 10.754, "positions_angstrom": {"Al": [[7.994, 8.445, 2.122], [0.559, 5.366, 2.922], [0.741, 5.95, 10.381], [6.105, 5.11, 1.358], [6.413, 3.554, 4.29], [4.919, 1.98, 8.136]], "In": [[4.597, 7.887, 1.141], [7.098, 2.349, 0.099], [0.936, 7.743, 5.559], [0.612, 8.202, 1.766]], "O": [[5.219, 1.226, 9.722], [7.859, 3.15, 9.081], [0.246, 8.378, 7.523], [3.624, 5.583, 4.825], [8.817, 0.457, 6.822], [0.941, 7.016, 3.443], [9.82, 4.592, 3.506], [2.01, 4.782, 10.067], [9.174, 3.689, 6.447], [8.335, 7.047, 3.159], [6.841, 5.819, 8.183], [7.471, 5.974, 0.681], [1.291, 7.601, 10.634], [9.477, 8.93, 1.348], [5.098, 6.966, 10.075], [4.214, 9.87, 0.633], [4.753, 3.024, 4.223], [5.834, 8.831, 7.591], [3.062, 9.273, 8.615], [1.999, 1.075, 4.296], [2.703, 8.858, 5.392], [0.284, 10.373, 9.984], [9.63, 1.325, 3.727], [3.647, 2.708, 1.797], [7.632, 9.542, 3.536], [3.924, 1.088, 6.952], [10.421, 9.318, 4.905], [1.825, 3.539, 6.83], [1.822, 4.254, 3.381], [7.219, 2.04, 4.549], [10.243, 5.635, 9.122], [6.35, 2.19, 7.15], [4.106, 8.556, 3.05], [4.253, 3.494, 8.71], [5.84, 7.521, 5.064], [3.87, 6.077, 7.701], [4.866, 0.185, 4.131], [6.583, 4.78, 5.553], [5.657, 3.906, 0.185], [2.369, 1.449, 10.119], [1.424, 10.031, 2.328], [6.668, 8.634, 1.024], [6.828, 4.528, 2.889], [6.577, 1.139, 1.732], [10.739, 2.849, 9.109], [4.716, 5.935, 2.036], [0.474, 5.774, 6.03], [0.667, 2.189, 1.476], [8.758, 3.394, 0.966], [0.063, 5.634, 1.241], [1.209, 0.403, 7.074], [8.654, 7.017, 6.137], [7.752, 0.233, 9.882], [8.421, 8.32, 9.121]], "Zn": [[4.346, 7.829, 8.466], [8.757, 8.359, 4.721], [0.019, 4.067, 7.538], [4.894, 1.585, 2.739], [3.818, 7.42, 4.546], [0.322, 0.065, 3.833], [2.954, 10.089, 6.867], [9.404, 5.304, 5.32], [3.607, 10.692, 9.809], [4.911, 5.455, 6.255], [7.13, 7.121, 9.949], [10.341, 10.105, 6.792], [3.026, 10.124, 3.67], [5.748, 9.237, 4.044], [9.533, 7.127, 7.987], [7.097, 9.73, 8.558], [3.825, 4.497, 3.075], [6.803, 7.313, 6.85], [1.979, 4.737, 5.33], [6.776, 6.228, 4.012], [9.259, 9.7, 10.313], [5.411, 1.397, 5.543], [9.344, 4.034, 9.947], [2.708, 4.595, 8.255], [6.073, 10.436, 0.462], [3.986, 2.741, 10.652], [9.815, 2.753, 2.446], [8.791, 5.323, 1.908], [5.277, 5.137, 9.238], [1.242, 3.115, 10.643], [1.256, 0.426, 0.764], [7.799, 0.707, 3.232], [8.052, 1.49, 8.166], [2.04, 2.353, 2.856], [7.391, 4.098, 7.35], [8.945, 1.953, 5.524], [1.24, 8.839, 9.135], [0.792, 1.141, 8.78], [2.207, 1.8, 6.092]]}}, "run_times": ["r²SCAN response to a field in our DFT code, 4 runs (96 to 103 atoms): 24 to 32 s each on one H100."]}